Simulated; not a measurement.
{"formula": "Bi7Sb5", "space_group": "Cm", "property": "Mössbauer parameters", "of": {"nucleus": "121Sb"}, "method": {"name": "r²SCAN+rVV10", "program": "dft", "known_error": "These runs use's own PAW data, which differ from the ground state's."}, "notes": ["The parameters are for atoms at rest. Velocities are for the γ ray of 37.13 keV. The coupling is eQVzz, for the ground level's tabulated quadrupole moment Q of −543 mb (Stone, IAEA, INDC(NDS)-0833, 2021). A site's number counts its element's sites in the structure's order.", "Spin–orbit coupling is left out, which can move the gradients at and beside Bi and Sb. In our tests it moved some heavy elements' by next to nothing, and Bi's in Bi₂Se₃ by over half."], "caution": "The crystal's structure or ground state is in some doubt; see the notes after the results.", "values": {"sites": {"Sb1": {"isomer_shift_mm_per_s": -2.09, "quadrupole_coupling_mm_per_s": 2.71, "Vzz_1e21_V_per_m2": -6.17, "asymmetry": 0.28, "Vzz_axis": "at 67° to its shortest bond (to Bi)"}, "Sb2": {"isomer_shift_mm_per_s": -2.0, "quadrupole_coupling_mm_per_s": 2.43, "Vzz_1e21_V_per_m2": -5.55, "asymmetry": 0.02, "Vzz_axis": "at 58° to its shortest bond (to Bi)"}, "Sb3": {"isomer_shift_mm_per_s": -2.09, "quadrupole_coupling_mm_per_s": 2.66, "Vzz_1e21_V_per_m2": -6.07, "asymmetry": 0.16, "Vzz_axis": "at 54° to its shortest bond (to Bi)"}}, "mean_isomer_shift_mm_per_s": -2.05}, "structure": {"cell": {"a": 7.696, "b": 13.342, "c": 8.261, "beta": 108.13}, "sites": [["Bi", "2a", 0, 0, 0], ["Bi", "2a", 0.2364, 0, 0.7014], ["Bi", "2a", 0.5069, 0, 0.4967], ["Bi", "4b", 0.0039, 0.3323, 0.001], ["Bi", "4b", 0.4983, 0.3305, 0.4959], ["Sb", "2a", 0.7348, 0, 0.1992], ["Sb", "4b", 0.2354, 0.3332, 0.6967], ["Sb", "4b", 0.2364, 0.1655, 0.199]], "relaxed_in": "r²SCAN+rVV10", "starting_structure": "a guess, made by putting other elements into another crystal's structure, and relaxing or resizing it with learned potentials"}, "ground_state": {"method": "r²SCAN+rVV10", "program": "dft", "energy_above_hull_meV_per_atom": null, "magnetic_order": "none"}, "notes_on_the_results": {"notes": ["By Löwdin's projections in the DFT code, Sb1's valence shell holds 1.78 s and 3.32 p electrons, of which the p orbital along the axis of Vzz holds 1.16 electrons, and the two across it 1.08 each on average; Sb2's valence shell holds 1.78 s and 3.33 p electrons, of which the p orbital along the axis of Vzz holds 1.16 electrons, and the two across it 1.08 each on average; Sb3's valence shell holds 1.78 s and 3.32 p electrons, of which the p orbital along the axis of Vzz holds 1.16 electrons, and the two across it 1.08 each on average. These counts move charge from anions to cations, so they compare only between sites with like neighbours, and to about 0.03 electron. In our tests an imbalance of under 0.2 electron followed the gradient poorly. In a few test crystals an s electron was worth about −19 mm/s of shift, and a p electron +1.", "The isomer shift is against InSb, from the density at the nucleus by a straight line that is fitted to the measured shifts of 16 sites. How well it ranks similar crystals hasn't been tested.", "The remaining notes are on the crystal's structure and ground state.", "The ground state's bands, in r²SCAN+rVV10, touch or overlap only slightly, and that functional can close a real gap.", "We don't give the energy above the hull, which is in doubt."]}, "run_times": {"this_property": ["r²SCAN+rVV10 single point with electric field gradients (12 atoms, 480 k-points): 47 s on 16 vCPUs (Intel Xeon).", "r²SCAN+rVV10 single point with electric field gradients on a coarser k-mesh as a check (12 atoms, 240 k-points): 2.0 min on 4 vCPUs (Intel Xeon).", "r²SCAN+rVV10 single point (12 atoms, 100 k-points): 24 s on 16 vCPUs (AMD EPYC).", "Together these used 27 vCPU-minutes."]}}